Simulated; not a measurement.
{"formula": "Rb3HgNp3S8", "space_group": "C2/m", "property": "Mössbauer parameters", "of": {"nucleus": "237Np"}, "method": {"name": "r²SCAN+rVV10", "program": "dft", "known_error": "In our tests its isomer shifts missed 6 measured ones by 6 mm/s on average, of a range of 92."}, "notes": ["The parameters are for atoms at rest. They are calculated with harder PAW data than usual. Velocities are for the γ ray of 59.54 keV. The coupling is eQVzz, for the ground level's tabulated quadrupole moment Q of +3886 mb (Stone, IAEA, INDC(NDS)-0833, 2021). A site's number counts its element's sites in the structure's order.", "The isomer shift is against NpAl₂, from the density at the nucleus by a straight line that is fitted to the measured shifts of 6 sites. So few sites, of which only one is in a metal, make the known error itself unsure. The one of Np(VI) was missed by 16 mm/s when it was left out of the fit. We haven't compared this nucleus's calculated couplings with measured ones.", "Spin–orbit coupling is left out, which can move the gradients at and beside Hg and Np. In our tests it moved some heavy elements' by next to nothing, and Bi's in Bi₂Se₃ by over half.", "The gradients are those of the magnetic state, whose order, uneven filling of the orbitals or slight distortion can give a site a gradient or an asymmetry that the structure's symmetry forbids.", "The remaining notes are on the crystal's structure and ground state.", "A partly filled 5f shell has several states in r²SCAN, and a calculation can end in one that is up to 0.1 eV per atom above the lowest, with another gap and another ranking of the magnetic orders. An order of the 5f electrons can distort a crystal far more here than it really does: in our tests it strained a cubic one by 3.5%.", "The ground state's moments on neptunium are the spins alone, without the orbital moments that spin–orbit coupling brings. The real moments on neptunium, and their order, may be quite different, or they may vanish.", "r²SCAN+rVV10 can give a metal moments that are too large, or that the real one lacks, and can choose the wrong order."], "caution": "The crystal's structure or ground state is in some doubt; see the notes after the results.", "values": {"sites": {"Np1": {"isomer_shift_mm_per_s": -3, "quadrupole_coupling_mm_per_s": null}, "Np2": {"isomer_shift_mm_per_s": 9, "quadrupole_coupling_mm_per_s": null}}, "mean_isomer_shift_mm_per_s": 5}, "structure": {"cell": {"a": 13.564, "b": 8.424, "c": 16.023, "beta": 108.07}, "sites": [["Rb", "2a", 0, 0, 0], ["Rb", "2d", 0, 0.5, 0.5], ["Rb", "4e", 0.25, 0.25, 0], ["Rb", "4f", 0.25, 0.25, 0.5], ["Hg", "4i", 0.2495, 0, 0.2496], ["Np", "4i", 0.2501, 0, 0.7501], ["Np", "8j", 0, 0.2498, 0.2502], ["S", "4i", 0.1153, 0, 0.8479], ["S", "4i", 0.1292, 0, 0.338], ["S", "4i", 0.3709, 0, 0.1622], ["S", "4i", 0.3847, 0, 0.6519], ["S", "8j", 0.1231, 0.2822, 0.1478], ["S", "8j", 0.1236, 0.2176, 0.6482]], "relaxed_in": "r²SCAN+rVV10", "starting_structure": "a calculated one from the Alexandria database"}, "ground_state": {"method": "r²SCAN+rVV10", "program": "dft", "energy_above_hull_meV_per_atom": 58, "magnetic_order": "antiferromagnetic"}, "notes_on_the_results": {"notes": ["At Np1 the quadrupole coupling comes out as 31.54 mm/s in size. That isn't given as a value, since a coarser mesh of k-points changes it by 8.66 mm/s.", "At Np2 the calculation gives a quadrupole coupling eQVzz of +37.62 mm/s, from Vzz = +19.2 at 82° to its shortest bond (to S) and η = 0.96, with Vzz in 10²¹ V/m².", "No quadrupole coupling is given as a value, since the f shell may be partly filled, and this calculation can't be relied on for which of its orbitals are filled.", "No hyperfine field is given, since at Np it usually comes mostly from the 5f electrons' orbital moment, which needs spin–orbit coupling.", "The remaining notes are on the crystal's structure and ground state.", "The crystal's relaxation began in space group R-3m with 15 atoms in the primitive cell, and didn't keep that symmetry.", "Against the structure on which the magnetic orders were first compared, the lowest one's relaxation strains the crystal by up to 4.3% and shifts atoms by up to 0.34 Å.", "The ground state's Fermi level lies about 0.1 eV above a gap of about 0.4 eV, with 4 electrons between them for every 60 atoms. r²SCAN puts the filled 5f levels of neptunium too high and the empty ones too low, which can close a gap."]}, "run_times": {"this_property": ["r²SCAN+rVV10 single point with electric field gradients, 2 runs (60 atoms, spin-polarised, 800 eV cutoff): 50 min (36 k-points) and 1.7 h (72 k-points) on 32 vCPUs (Intel Xeon)."]}}